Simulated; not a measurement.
{"formula": "Ba8As5H", "space_group": "I-4", "property": "effective masses", "method": {"name": "r²SCAN+rVV10 without spin–orbit coupling or phonons, as the bare bands' conductivity masses, averaged over each edge's carriers at 300 K", "program": "The DFT code and BoltzTraP2 26.3.1", "known_error": "In our tests against HSE06 with spin–orbit coupling, r²SCAN's mean masses were 8% off for the electrons of 12 semiconductors and 13% off for the holes of nine, which were mostly too light."}, "notes": ["A carrier's mass is the harmonic mean over directions.", "The distance to the next band is the least at one k-point, among the states within 0.1 eV of the edge.", "Coordinates of k are in the reciprocal axes of the conventional cell.", "The remaining notes are on the crystal's structure and ground state.", "The gap in r²SCAN+rVV10 is typically 20 to 30% too narrow, by our tests."], "values": {"electron_mass_mₑ": 1.7, "electron_masses_by_direction_mₑ": {"in the ab plane": 1.6, "along c": 2.0}, "electron_density_of_states_mass_mₑ": 2.2, "effective_density_of_conduction_states_at_300_K_per_cm3": 8.4e+19, "conduction_bottom_at": "near k = (0, 0, 0.11)", "distance_to_the_next_conduction_band_eV": 0.02, "hole_mass_mₑ": 1.4, "hole_masses_by_direction_mₑ": {"in the ab plane": 1.3, "along c": 1.6}, "hole_density_of_states_mass_mₑ": 3.2, "effective_density_of_valence_states_at_300_K_per_cm3": 1.5e+20, "valence_top_at": "near k = (0.05, 0.23, 0)", "distance_to_the_next_valence_band_eV": 0.0}, "structure": {"cell": {"a": 9.857, "c": 9.902}, "sites": [["Ba", "8g", 0.0698, 0.3143, 0.9339], ["Ba", "8g", 0.072, 0.1788, 0.3049], ["As", "2a", 0, 0, 0], ["As", "8g", 0.1278, 0.2469, 0.6224], ["H", "2c", 0, 0.5, 0.25]], "relaxed_in": "r²SCAN+rVV10", "starting_structure": "a calculated one from the Alexandria database"}, "ground_state": {"method": "r²SCAN+rVV10", "program": "dft", "energy_above_hull_meV_per_atom": 18, "magnetic_order": "none"}, "run_times": {"this_property": ["r²SCAN+rVV10 single point with band energies, 6 runs (14 atoms, 3×3×3 k-mesh): from 6 s (bands at 20 k-points) to 1.9 min (bands at 320 k-points) on 16 vCPUs, summing to 5.8 min.", "r²SCAN+rVV10 single point with band energies (14 atoms, 3×3×3 k-mesh, bands at 2 k-points): 13 s on 4 vCPUs (Intel Xeon).", "BoltzTraP2, band interpolation and Boltzmann transport (14 atoms, 10 bands, 626 irreducible k-points): 11 s on 4 vCPUs (AMD EPYC).", "Together these used 95 vCPU-minutes."]}}